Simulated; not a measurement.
{"formula": "Tb5Ru19P12", "space_group": "P-62m", "property": "Bader charges", "method": {"name": "r²SCAN, with Bader's analysis of the density", "program": "our DFT code", "known_error": "In our tests on ten compounds of lanthanides with 4f in the core, our DFT code's charge on the lanthanide was 0.03 to 0.08 e higher than VASP's, and no other element's differed by more."}, "notes": ["Sites are numbered by element in the order of the structure's list, and are given only where an element's atoms differ by 0.05 e or more.", "A Bader charge is not an oxidation state: in a salt it's usually smaller, and in an alloy it also counts how the atoms share the space.", "Our own script averages the atoms' charges, and gives any maximum of the density on a bond between two like atoms of a non-metal or metalloid to those atoms.", "Electrons between the atoms, as in an electride, count as an atom's unless the density has a maximum there.", "The remaining notes are on the crystal's structure and ground state.", "Tb is calculated as trivalent, with its 4f electrons held in the core, so their moment and levels are left out. Its PAW file is pslibrary's, regenerated with an added f projector that was set by agreement with VASP."], "values": {"mean_charges_e": {"Tb": 1.66, "Ru": -0.17, "P": -0.41}, "charges_of_unlike_sites_e": {"Ru1": -0.83, "Ru2": 0.11, "Ru3": -0.18, "Ru4": -0.22, "Ru5": -0.16, "P1": -0.4, "P2": -0.53, "P3": -0.36}, "mean_basin_volumes_Å3": {"Tb": 15.2, "Ru": 15.4, "P": 13.7}}, "structure": {"cell": {"a": 12.452, "c": 3.966}, "sites": [["Tb", "2c", "1/3", "2/3", 0], ["Tb", "3g", 0.1838, 0, 0.5], ["Ru", "1a", 0, 0, 0], ["Ru", "3f", 0.5548, 0, 0], ["Ru", "3g", 0.7169, 0, 0.5], ["Ru", "6j", 0.185, 0.8076, 0], ["Ru", "6k", 0.1254, 0.4922, 0.5], ["P", "3f", 0.3735, 0, 0], ["P", "3f", 0.8147, 0, 0], ["P", "6k", 0.1716, 0.6946, 0.5]], "relaxed_in": "r²SCAN", "starting_structure": "a calculated one from the Materials Project"}, "ground_state": {"method": "r²SCAN", "program": "our DFT code", "energy_above_hull_meV_per_atom": 0, "magnetic_order_without_4f_moments": "none"}, "run_times": {"this_property": ["Our DFT code, r²SCAN single point with Bader charges (36 atoms, 208 k-points): 1.9 min on 16 vCPUs (Intel Xeon)."]}}